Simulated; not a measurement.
{"formula": "MgPd14As", "space_group": "Amm2", "property": "electric field gradients and quadrupole couplings", "method": {"name": "r²SCAN", "program": "dft", "known_error": "In our tests on 74 crystals, 83 quadrupole couplings of various elements lay typically 10% from the measured ones, and within 25% four times in five, though small ones can be far off."}, "notes": ["The gradients are for atoms at rest. Vzz is the tensor's principal value of largest size. A coupling is the size of eQVzz/h, for the isotope's tabulated quadrupole moment Q (Stone, IAEA, INDC(NDS)-0833, 2021). A site's number counts its element's sites in the structure's order."], "caution": "Some of these results are doubtful; see the notes after them.", "structure": {"cell": {"a": 9.021, "b": 5.723, "c": 9.317}, "sites": [["Mg", "2a", 0, 0, 0], ["Pd", "2b", 0.5, 0, 0.1149], ["Pd", "2b", 0.5, 0, 0.6203], ["Pd", "4c", 0.2521, 0, 0.8063], ["Pd", "4c", 0.2553, 0, 0.2974], ["Pd", "4d", 0, 0.2446, 0.2585], ["Pd", "4e", 0.5, 0.2481, 0.3697], ["Pd", "8f", 0.2375, 0.2425, 0.551], ["As", "2a", 0, 0, 0.5262]], "relaxed_in": "r²SCAN", "starting_structure": "a calculated one from the Alexandria database"}, "values": {"sites": {"Mg": {"Vzz_1e21_V_per_m2": -1.03, "asymmetry": 0.96, "isotope": "25Mg", "quadrupole_coupling_size_MHz": 4.94, "highest_NQR_line_MHz": 1.31}, "Pd1": {"Vzz_1e21_V_per_m2": null}, "Pd2": {"Vzz_1e21_V_per_m2": null}, "Pd3": {"Vzz_1e21_V_per_m2": null}, "Pd4": {"Vzz_1e21_V_per_m2": null}, "Pd5": {"Vzz_1e21_V_per_m2": null}, "Pd6": {"Vzz_1e21_V_per_m2": null}, "Pd7": {"Vzz_1e21_V_per_m2": null}, "As": {"Vzz_1e21_V_per_m2": 5.24, "asymmetry": 0.45, "Vzz_axis": "along c", "isotope": "75As", "quadrupole_coupling_size_MHz": 39.4, "highest_NQR_line_MHz": 20.4}}}, "ground_state": {"method": "r²SCAN", "program": "dft", "energy_above_hull_meV_per_atom": 64, "magnetic_order": "none"}, "notes_on_the_results": {"notes": ["In 10²¹ V/m², Vzz comes out as −2.83 (asymmetry 0.40) at Pd1, −4.3 (asymmetry 0.22) at Pd2, +1.14 (asymmetry 0.50) at Pd3, +1.64 (asymmetry 0.53) at Pd4, +6.73 (asymmetry 0.65) at Pd5, +2.04 (asymmetry 0.89) at Pd6 and +4.97 (asymmetry 0.06) at Pd7. That isn't given as a value, since it's what is left of large parts that cancel, on which our codes have disagreed.", "By Löwdin's projections, As's p orbital along the axis of Vzz holds 1.12 electrons, and the two across it 1.16 each on average. These counts move charge from anions to cations, so they compare only between sites with like neighbours, and to about 0.03 electron. In our tests an imbalance of under 0.2 electron followed the gradient poorly.", "At Mg, a coarser mesh of k-points may change the gradient by up to a quarter, or by 0.04 × 10²¹ V/m² where it is small.", "Where the asymmetry is near 1, Vzz's sign and axis say little."]}, "run_times": {"this_property": ["r²SCAN single point with electric field gradients, 2 runs (16 atoms): 49 s (360 k-points) and 80 s (864 k-points) on 16 vCPUs (Intel Xeon).", "r²SCAN single point (16 atoms, 1,008 k-points): 2.7 min on 16 vCPUs (Intel Xeon).", "Together these used 77 vCPU-minutes."]}}